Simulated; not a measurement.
{"formula": "ScCo3Ru3P4", "space_group": "P-6m2", "property": "relaxed structure and formation energy", "method": {"name": "r²SCAN", "program": "dft", "known_error": "On magnetic metals in our tests, it missed measured formation enthalpies by 0.08 eV per atom and volumes by 2% on average. Its competing phases and elements may have used any of our builds. Put on one zero, their energies agreed within 0.13 meV per atom in nine of ten, but about one magnetic run in fifty ended in another state."}, "notes": ["A learned potential took the relaxation's first steps, and DFT finished it. No distortion of lower symmetry was looked for, except any that an order of spins or orbitals brings, so the crystal may be unstable against one.", "The hull is built from a list of measured and predicted phases of these elements, in the same method. Most of those were relaxed by a learned potential and then loosely by DFT, which in a few left the potential's cell as it was.", "In our tests the cohesive energies of 22 transition metals missed by 0.4 eV per atom on average, and a compound carries its elements' errors in proportion.", "The states at the Fermi level are averaged over about 0.1 eV.", "A label such as P1 counts that element's sites, in the structure's order.", "Our list of phases has no other structure of this formula, so none was compared.", "r²SCAN puts the magnetic metals Cr, Fe and Co too low in energy beside many of their compounds, so one that has been made can seem unstable, most of all where that element is among its competing phases. In our tests, the formation energies of CoSb, Co₂P, Zr₂Co, HfCo₂, FeGe, FeSi and Cr₃Si lay about 0.1 to 0.2 eV per atom above measured ones, but those of Pt's alloys with Cr or Fe (CrPt₃, FePt, FePt₃ and Fe₃Pt) lay about as far below.", "r²SCAN can give a metal moments that are too large, or that the real one lacks, and can choose the wrong order."], "caution": "Some of these results are doubtful; see the notes after them.", "values": {"formation_energy_eV_per_atom": -0.754, "energy_above_hull_meV_per_atom": 18, "cohesive_energy_eV_per_atom": 5.36, "band_gap_eV": 0.0, "states_at_fermi_level_per_eV_per_atom": 0.47, "unenhanced_sommerfeld_coefficient_mJ_per_K2_per_mol_of_atoms": 1.11, "density_g_per_cm3": 7.82, "volume_Å3_per_atom": 12.53, "magnetic_order": "antiferromagnetic", "kind_of_order_is_decided_in_this_method": false, "net_moment_μB_per_formula_unit": 0.0, "dimensions_of_bonding": 3, "is_polar": false, "nearest_neighbours_Å": {"Co–P": 2.2, "Ru–P": 2.28, "Sc–P": 2.77}, "neighbours": {"Sc": "6 P at 2.77 Å, 6 Co at 2.91 Å, 6 Ru at 3.35 Å and 2 Sc at 3.59 Å [ScP₆ trigonal prism]", "Co": "4 P (2 at 2.20 and 2 at 2.38 Å), 2 Co at 2.69 Å, 4 Ru at 2.70 Å and 2 Sc at 2.91 Å [CoP₄ tetrahedron, angles 98 to 112°]", "Ru": "5 P (1 at 2.28 and 4 at 2.44 Å), 4 Co at 2.70 Å, 2 Ru at 2.71 Å and 2 Sc at 3.35 Å", "P1": "3 Ru at 2.28 Å and 6 Co at 2.38 Å", "P2": "2 Co at 2.20 Å (128° apart), 4 Ru at 2.44 Å and 2 Sc at 2.77 Å"}, "lowest_mixture_of_other_formulas": [{"formula": "ScCo5P3", "space_group": "Pnma", "share_of_atoms": 0.491, "formation_energy_eV_per_atom": -0.786, "structure_is_from": "the Materials Project"}, {"formula": "ScRu6P4", "space_group": "P-6m2", "share_of_atoms": 0.4, "formation_energy_eV_per_atom": -0.792, "structure_is_from": "the Materials Project"}, {"formula": "RuP", "space_group": "Pnma", "share_of_atoms": 0.109, "formation_energy_eV_per_atom": -0.631, "structure_is_from": "the Materials Project"}], "energy_above_that_mixture_meV_per_atom": 18}, "structure": {"cell": {"a": 6.658, "c": 3.591}, "sites": [["Sc", "1a", 0, 0, 0], ["Co", "3k", 0.1984, 0.8016, 0.5], ["Ru", "3j", 0.5309, 0.4691, 0], ["P", "1c", "1/3", "2/3", 0], ["P", "3k", 0.817, 0.183, 0.5]], "relaxed_in": "r²SCAN", "before_relaxation": {"source": "a calculated one, made by putting other elements into a structure from the Materials Project or the Crystallography Open Database and relaxing it with the learned potential PET-OMat", "space_group": "P-6m2", "cell": {"a": 6.686, "c": 3.602}, "sites": [["Sc", "1a", 0, 0, 0], ["Co", "3k", 0.1975, 0.8025, 0.5], ["Ru", "3j", 0.5309, 0.4691, 0], ["P", "1c", "1/3", "2/3", 0], ["P", "3k", 0.8162, 0.1838, 0.5]]}}, "notes_on_the_results": {"notes": ["Through its 6 P, Sc shares faces with 2 Sc, edges with 6 Co and 6 Ru, and corners with 12 Ru. Through its 4 P, Co shares edges with 2 Sc, 2 Co and 4 Ru, and corners with 8 Co (Co–P–Co 98 to 142°) and 6 Ru. Through its 5 P, Ru shares edges with 2 Sc, 4 Co and 4 Ru, and corners with 4 Sc, 6 Co and 6 Ru (Ru–P–Ru 120 to 134°).", "The formation energy is relative to hcp Sc (ferromagnetic in r²SCAN, unlike the real metal; the moments lower that metal by about 40 meV per Sc atom), ferromagnetic fcc Co (lower in r²SCAN than its usual form), hcp Ru and black P (measured enthalpies usually start from red P or else from white P, which lies higher).", "The magnetic order is undecided, since the lowest states are too close to rank with confidence."]}, "run_times": {"relaxation_and_ground_state": ["r²SCAN single point, 4 runs (11 atoms): from 13 s (396 k-points, light settings) to 28 s (432 k-points, spin-polarised, light settings) on 4 vCPUs (AMD EPYC), summing to 78 s.", "r²SCAN single point, 9 runs (spin-polarised): from 18 s (11 atoms, 396 k-points, light settings) to 78 s (22 atoms, 216 k-points, light settings) on 16 vCPUs (AMD EPYC), summing to 6.4 min.", "r²SCAN relaxation, 2 runs (spin-polarised, 5 steps): 18 s (11 atoms, 396 k-points) and 2.1 min (22 atoms, 448 k-points) on 16 vCPUs (AMD EPYC).", "r²SCAN single point, 2 runs (22 atoms, spin-polarised, light settings): 49 s (6×6×6 k-mesh) and 7.3 min (216 k-points) on 16 vCPUs (AMD EPYC).", "r²SCAN single point with band energies (22 atoms, 448 k-points, bands at 167 k-points, spin-polarised): 1.8 min on 16 vCPUs (AMD EPYC).", "Together these used 5.1 vCPU-hours."]}}